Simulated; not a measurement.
{"property": "how strain changes a hop's barrier", "host": "fcc Ir", "formula": "Ir", "defect": "Co on a site of Ir paired with a vacancy of Ir", "symbol": "Co_Ir–v_Ir", "method": "Plane-wave PAW DFT, in a supercell of 108 sites with 4×4×4 k-points, Methfessel–Paxton smearing of 0.2 eV and the defect's own symmetry, at 0 K and without vibrations, dispersion or spin–orbit coupling. The starts are the lowest form and the highest saddle of the lowest path for long-range travel that a search with elastic bands had found in r²SCAN, without strain and with an older build. That path keeps the vacancy within 3.9 Å of the guest. PBEsol relaxed the atoms to 0.005 eV/Å without strain, and to 0.01 at each strain of the series. The saddle, to twice those forces, came from a minimum-mode search on 2×2×2 k-points that tested its curvature and order once but not its ends, and was mostly followed by relaxations across that mode and our own Newton steps along it. r²SCAN and RPBE each moved the atoms again, without strain. Each method has its own lattice and elastic constants, and its cutoff's middle is 390 eV in PBEsol, 570 eV in r²SCAN and 390 eV in RPBE. Each relaxed cell was searched for lower electronic states of that symmetry. A strained one starts from the unstrained structure and magnetic order, so another form may come lower under strain. Dipoles come from the stress less the perfect supercell's, averaged over the defect's own symmetry.", "known_error": "This kind missed its check against measurements. The main methods missed five measured migration volumes, all small and four of them in metals, by 93% of their mean size on average, and one in its sign. PBEsol came within 15% on average of ten activation volumes of diffusion in Cu, Ag, Au and Al, but those are mostly the vacancy's formation. Five interstitials' anisotropies at rest in bcc metals came within 4% on average, though four were measured only as one range. No compound or saddle's anisotropy was checked. The k-mesh suits the barrier and the migration volume, in which its error mostly cancels, but is coarse for each state's own relaxation volume and dipole. ", "definitions": "Strain and stress are positive in tension. The conventional cell's a lies along x and its b in the plane of x and y, and tensors are listed as xx, yy, zz, yz, xz and xy. The elastic dipole is minus the formation energy's slope in the strain, with the atoms' chemical potentials fixed. The relaxation volume is that energy's slope in the pressure, where 1 Å³ is 6.24 meV/GPa. It's the crystal's change of volume at a fixed number of sites. An atom's listed neighbours are only its nearest, and may leave out bonds that are over about a tenth longer. So these volumes and the series leave out the new site that a vacancy's atom may take elsewhere, which its formation volume and enthalpy would include. The barrier is the saddle's energy over the lowest form's, which needn't lie beside it, and leaves out the defect's formation. The migration dipole is the saddle's less the mean over the lowest form's orientations, and a positive migration volume means that pressure raises the barrier. Under biaxial strain the crystal is a film on the named plane with a free face, and under uniaxial stress a bar along the named direction with free sides, both by linear elasticity. Slopes are for the printed orientation under each equivalent plane or direction. The series takes at each sign the one that lowers the energy most, as if the defect could turn, and does so for the form and the saddle separately, so it gives the easiest copy of this hop, which needn't be enough for long-range travel. The barrier's slopes hold only while a strain splits the lowest form's orientations by less than kT.", "notes": ["At a biaxial strain of -2% in PBEsol, the lowest form may have changed its form, as its spin moved.", "At a biaxial strain of -2% in PBEsol, the saddle may have changed its form, as its spin moved.", "At a biaxial strain of +2% in PBEsol, the saddle may have changed its form, as its spin moved."], "host_crystal": {"space_group": "Fm-3m", "a_b_c_Å": {"PBEsol": [3.83, 3.83, 3.83], "r²SCAN": [3.845, 3.845, 3.845], "RPBE": [3.886, 3.886, 3.886]}, "volume_per_atom_Å3": {"PBEsol": 14.05, "r²SCAN": 14.21, "RPBE": 14.67}, "bulk_modulus_GPa": {"PBEsol": 387, "r²SCAN": 378, "RPBE": 332}, "elastic_constants_in_PBEsol_GPa": {"C11": 649, "C12": 257, "C44": 286}}, "lowest_form": {"structure_in_PBEsol": {"point_group_within_0.04_Å": "mm2", "in_words": "One Co has 11 Ir at 2.66 to 2.70 Å, and lies on a site of Ir, which in the perfect crystal has 12 neighbours at a mean 2.71 Å. A site of Ir, which in the perfect crystal has 12 neighbours at a mean 2.71 Å, is empty, with 11 Ir at 2.66 to 2.67 Å and 1 Co at 2.69 Å from its middle. The largest moments, in μB, are 1.07 on Co.", "nearest_atoms_Å": ["Co -0.95 -0.95 0.00", "Ir 0.93 -0.94 1.88", "Ir -0.94 2.83 0.00", "Ir -0.94 0.93 1.88", "Ir 2.83 -0.94 0.00", "Ir 0.93 -0.94 -1.88", "Ir -0.94 0.93 -1.88", "Ir -2.83 0.94 0.00", "Ir 0.95 2.84 1.89", "Ir 0.94 -2.83 0.00", "Ir 2.84 2.84 0.00", "Ir 2.84 0.95 1.89", "Ir 0.95 2.84 -1.89", "Ir 2.84 0.95 -1.89", "Ir -2.86 -0.96 1.90", "Ir -0.96 -2.86 1.90", "Ir -2.86 -0.96 -1.90", "Ir -0.96 -2.86 -1.90", "Ir -2.86 -2.86 0.00"]}, "change_in_the_cell's_moment_μB": {"PBEsol": 1.2, "r²SCAN": 2.4, "RPBE": 1.9}, "guest's_moment_μB": {"PBEsol": 1.1, "r²SCAN": 2.0, "RPBE": 1.6}, "Bader_charges_and_volumes_in_PBEsol": "Co +0.40 e and 10.3 Å³", "elastic_dipole_eV": {"PBEsol": [-19.4, -19.4, -20.4, 0.0, 0.0, 1.0], "r²SCAN": [-17.4, -17.4, -17.5, 0.0, 0.0, 0.5], "RPBE": [-16.3, -16.3, -16.8, 0.0, 0.0, 0.7]}, "relaxation_volume_Å3": {"PBEsol": -8.2, "r²SCAN": -7.4, "RPBE": -7.9}}, "saddle": {"structure_in_PBEsol": {"point_group_within_0.04_Å": "m", "in_words": "One Co has 1 Ir at 2.36 Å and 9 Ir at 2.53 to 2.72 Å, and lies 0.22 Å from a site of Ir, which in the perfect crystal has 12 neighbours at a mean 2.71 Å. One Ir lies between the sites, with 1 Co at 2.36 Å and 5 Ir at 2.46 to 2.73 Å. A site of Ir, which in the perfect crystal has 12 neighbours at a mean 2.71 Å, is empty, with 10 Ir at 2.58 to 2.82 Å and 1 Co at 2.90 Å from its middle. A second has the same distances. The largest moments, in μB, are 0.89 on Co.", "nearest_atoms_Å": ["Co -1.55 -0.74 -0.74", "Ir 0.44 0.15 0.15", "Ir -1.44 1.28 1.28", "Ir 2.60 -0.69 -0.69", "Ir -3.28 -2.58 -0.67", "Ir -3.28 -0.67 -2.58", "Ir 0.54 -2.46 -0.61", "Ir 0.54 -0.61 -2.46", "Ir 2.50 1.25 1.25", "Ir -1.37 -2.57 -2.57", "Ir -3.25 1.24 -0.67", "Ir -3.25 -0.67 1.24", "Ir 0.56 3.10 1.21", "Ir 0.56 1.21 3.10", "Ir 0.56 -2.55 3.14", "Ir 0.56 3.14 -2.55", "Ir -1.35 -2.55 1.25", "Ir -1.35 1.25 -2.55", "Ir -1.35 3.15 -0.68", "Ir -1.35 -0.68 3.15"]}, "change_in_the_cell's_moment_μB": {"PBEsol": 1.1, "r²SCAN": 2.5, "RPBE": 1.8}, "guest's_moment_μB": {"PBEsol": 0.9, "r²SCAN": 1.9, "RPBE": 1.4}, "Bader_charges_and_volumes_in_PBEsol": "Co +0.36 e and 9.5 Å³; Ir +0.02 e and 17.1 Å³", "elastic_dipole_eV": {"PBEsol": [-5.3, -18.6, -18.6, -2.0, -0.8, -0.8], "r²SCAN": [-3.0, -16.2, -16.2, -2.4, -1.3, -1.3], "RPBE": [-2.9, -15.2, -15.2, -2.1, -0.9, -0.9]}, "relaxation_volume_Å3": {"PBEsol": -5.8, "r²SCAN": -5.0, "RPBE": -5.4}}, "hop": {"largest_moves_between_its_ends": "Ir by (0.0, 1.9, -1.9) Å", "barrier_eV": {"PBEsol": 2.31, "r²SCAN": 2.23, "RPBE": 2.11}, "migration_dipole_eV": {"PBEsol": [14.5, 1.2, 1.2, -2.0, -0.8, -0.8], "r²SCAN": [14.5, 1.3, 1.3, -2.4, -1.3, -1.3], "RPBE": [13.5, 1.2, 1.2, -2.1, -0.9, -0.9]}, "migration_volume_Å3": {"PBEsol": 2.3, "r²SCAN": 2.4, "RPBE": 2.6}, "slopes_of_the_barrier": {"meV_per_%_of_biaxial_strain": {"(1 1 1)": {"PBEsol": -121, "r²SCAN": -135, "RPBE": -119}, "(1 -1 -1)": {"PBEsol": -88, "r²SCAN": -83, "RPBE": -84}, "(1 1 -1), (1 -1 1)": {"PBEsol": -64, "r²SCAN": -60, "RPBE": -59}}, "meV_per_%_of_strain_under_uniaxial_stress": {"[1 0 0]": {"PBEsol": -138, "r²SCAN": -138, "RPBE": -128}, "[0 1 0], [0 0 1]": {"PBEsol": 32, "r²SCAN": 32, "RPBE": 29}}}, "classical_rates_with_an_assumed_prefactor_of_1e13_per_s": {"at_400_°C": {"log10_of_hops_per_s": {"PBEsol": -4.3, "r²SCAN": -3.7, "RPBE": -2.8}, "factor_at_1_GPa_of_pressure": {"PBEsol": 0.78, "r²SCAN": 0.77, "RPBE": 0.76}, "range_of_the_methods_in_decades": 1.5}}}, "agreement_of_the_methods": "Each of the defect's volumes and slopes has 3 methods. Of the 8 that aren't close to zero, they agree on every sign, and their range is a median 9% of the largest size.", "series_in_PBEsol": {"hydrostatic_pressure": {"volume_change_%": [-1.5, 0.0, 1.5], "pressure_GPa": [6.04, 0.0, -5.57], "lowest_form": {"mean_distance_from_Co_to_its_11_nearest_Ir_Å": [2.659, 2.675, 2.691], "mean_distance_from_an_empty_site_of_Ir_to_its_neighbours_Å": [2.649, 2.667, 2.686]}, "saddle": {"mean_distance_from_Co_to_its_6_nearest_Ir_Å": [2.526, 2.538, 2.551], "mean_distance_from_an_empty_site_of_Ir_to_its_neighbours_less_any_that_has_left_its_site_Å": [2.701, 2.718, 2.734]}, "barrier_eV": [2.395, 2.31, 2.226]}, "biaxial_strain_on_(1 1 1)_unless_another_is_named": {"strain_%": [-2.0, -1.0, 0.0, 1.0, 2.0], "stress_GPa": [-19.63, -9.21, 0.0, 8.11, 15.22], "volume_change_per_unit_strain": 1.49, "lowest_form": {"plane": ["(1 1 1)", "(1 1 1)", null, "(1 -1 -1)", "(1 -1 -1)"], "mean_distance_from_Co_to_its_11_nearest_Ir_Å": [2.641, 2.658, 2.675, 2.69, 2.704], "mean_distance_from_an_empty_site_of_Ir_to_its_neighbours_Å": [2.634, 2.65, 2.667, 2.686, 2.706]}, "saddle": {"plane": ["(1 1 -1)", "(1 1 -1)", null, "(1 1 1)", "(1 1 1)"], "mean_distance_from_Co_to_its_6_nearest_Ir_Å": [2.515, 2.527, 2.538, 2.551, 2.559], "mean_distance_from_an_empty_site_of_Ir_to_its_neighbours_less_any_that_has_left_its_site_Å": [2.684, 2.7, 2.718, 2.732, 2.748]}, "barrier_eV": [2.399, 2.37, 2.31, 2.19, 2.052]}, "uniaxial_stress_along_[1 0 0]_unless_another_is_named": {"strain_%": [-1.0, 0.0, 1.0], "stress_GPa": [-5.1, 0.0, 4.96], "volume_change_per_unit_strain": 0.43, "lowest_form": {"direction": ["[0 0 1]", null, "[1 0 0]"], "mean_distance_from_Co_to_its_11_nearest_Ir_Å": [2.668, 2.675, 2.679], "mean_distance_from_an_empty_site_of_Ir_to_its_neighbours_Å": [2.662, 2.667, 2.672]}, "saddle": {"direction": ["[0 1 0]", null, "[1 0 0]"], "mean_distance_from_Co_to_its_6_nearest_Ir_Å": [2.54, 2.538, 2.551], "mean_distance_from_an_empty_site_of_Ir_to_its_neighbours_less_any_that_has_left_its_site_Å": [2.713, 2.718, 2.722]}, "barrier_eV": [2.278, 2.31, 2.172]}}, "run_times": ["PBEsol relaxation and search for lower states of the perfect supercell, in the DFT code (108 atoms): 64 s on 32 vCPUs (AMD EPYC).", "PBEsol relaxation and search for lower states, in the DFT code (107 atoms): 621 s on 32 vCPUs (Intel Xeon).", "PBEsol relaxations and searches for lower states under strain of the perfect supercell, in the DFT code, 7 runs (108 atoms): 132 to 537 s each on 32 vCPUs (AMD EPYC).", "PBEsol relaxations and searches for lower states under strain, in the DFT code, 3 runs (107 atoms): 1,925 to 4,988 s each on 32 vCPUs (AMD EPYC, Intel Xeon).", "PBEsol saddle search, in the DFT code (107 atoms): 2,430 s on 32 vCPUs (Intel Xeon).", "PBEsol saddle search and search for lower states, in the DFT code (107 atoms): 1,439 s on 32 vCPUs (AMD EPYC).", "PBEsol saddle searches and searches for lower states under strain, in the DFT code, 3 runs (107 atoms): 1,544 to 5,055 s each on 32 vCPUs (AMD EPYC, Intel Xeon).", "r²SCAN relaxation and search for lower states of the perfect supercell, in the DFT code (108 atoms): 136 s on 32 vCPUs (AMD EPYC).", "r²SCAN relaxation and search for lower states, in the DFT code (107 atoms): 1,528 s on 32 vCPUs (Intel Xeon).", "r²SCAN saddle search and search for lower states, in the DFT code (107 atoms): 1,442 s on 32 vCPUs (AMD EPYC).", "RPBE relaxation and search for lower states of the perfect supercell, in the DFT code (108 atoms): 66 s on 32 vCPUs (AMD EPYC).", "RPBE relaxation and search for lower states, in the DFT code (107 atoms): 485 s on 32 vCPUs (AMD EPYC).", "RPBE saddle search and search for lower states, in the DFT code (107 atoms): 729 s on 32 vCPUs (AMD EPYC)."]}